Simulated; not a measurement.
{"material": "amorphous SiO₂/largely crystalline HfO₂ with an oxide layer of 75% B and 25% Ba", "family": "dipole layers between amorphous silica and largely crystalline hafnia", "design": {"dopant": "B", "codopant": "Ba", "share": 25}, "added_cations_1e14_per_cm2": {"B": 5.44, "Ba": 1.81}, "method": "Learned potentials made this structure. NEP89 quenched the two films, and PET-MAD relaxed them, and then, with every mass set to 25 u, melted the middle of the stack at 5000 K, held it at 3200 K for 4.5 ps, cooled it to 1400 K in 9 ps and then to 100 K, and relaxed it. r²SCAN at 500 eV (PAW, Γ point, dipole correction) then relaxed it for up to 12 steps, towards 0.12 eV/Å. Atoms tagged 0 stayed where the potentials put them, and those tagged 2 moved as one body. The undoped stacks' and crystalline oxides' values were calculated beforehand in the DFT code, with the same PAW files. A threshold shift is the vacuum step of a blank, which is the same stack with a layer of HfO₂, less this stack's.", "check_against_measurements": "This method missed its check: for six elements, differences between mean shifts were 0.32 V off, where 0.25 was allowed and predicting no change gives 0.44. That supports a large change's direction, and not its size. The other quantities are unchecked. No measured shift was compared for B. No measured shift was compared for Ba.", "limits": "There is no silicon channel, gate metal or fixed charge, and the layer was put at the interface by hand. The potentials have no explicit long-range electrostatics. PET-MAD's energies favour large dipoles more than r²SCAN's do, so it probably exaggerates differences between layers. The slab's free faces can set its gap. The melt's height is fixed by an assumed volume for each oxide, which the added thickness mostly repeats.", "note": "This is one small glass. Its step scatters from glass to glass by 0.6 to 1.2 V, depending on the layer, so only the mean of many is a prediction. A state's shares are as the DFT code divides it among the atoms, and another division would give other shares.", "zero_of_the_shifts": "The blank only adds HfO₂ to HfO₂, which should shift nothing, yet its vacuum step lies 0.26 ± 0.05 V from that of the stack with no layer, for an unknown cause. So the zero of these shifts is unsure by about that much, and those from the blank were mostly more negative than the measured ones.", "threshold_shift_of_all_cells_V": {"mean": -0.662, "standard_error": 0.083, "cells": 128, "mean_from_the_stack_with_no_layer": -0.397}, "r2SCAN": {"vacuum_step_hafnia_less_silica_eV": -0.356, "slab_gap_eV": 4.136, "highest_filled_state_shares": {"O": 0.94, "Si": 0.0, "Hf": 0.04, "B": 0.0, "Ba": 0.02}, "lowest_empty_state_shares": {"O": 0.52, "Si": 0.07, "Hf": 0.37, "B": 0.01, "Ba": 0.03}, "threshold_shift_V": -1.137, "largest_force_left_eV_per_angstrom": 0.112, "dopants": {"B": {"effective_coordination_number": 2.94, "oxygen_bond_angstrom": 1.369, "share_of_its_oxygens_on_Si": 0.2, "share_of_its_oxygens_on_Hf": 0.67}, "Ba": {"effective_coordination_number": 3.86, "oxygen_bond_angstrom": 2.665, "share_of_its_oxygens_on_Si": 0.2, "share_of_its_oxygens_on_Hf": 0.7}}, "Si_O_Si_bridges": 45, "oxygens_on_one_Si": 6, "O_O_bonds": 0}, "HSE06_on_that_structure": {"vacuum_step_hafnia_less_silica_eV": -0.406, "slab_gap_eV": 5.084}, "structure_from_the_learned_potentials": {"cell_angstrom": [10.5, 10.5, 29.0], "elements": "O Si Si O O Si Si O O Si O O Si O O O O O Si O O O O O O O O O Si O O Si O O O Si Si O O O Si O O O Si O O Si O O Si Si Si O Si O O O O Si O O Si Si Si O Si Si O O O O Hf Hf O Hf Hf O O O Hf Hf O O O O O O O O O O Hf O O O Hf Hf Hf O O O O O O Hf O Hf O O O O O O O O O Hf Hf Hf O O O Hf O O O Hf O O Hf Hf Hf O O Hf O O Hf O O Hf O Hf O O B O O O O B Ba B B B B O Ba O O O O", "tags": "1000101111101001001100001010101011101111000010000101110001101010001001101211121122121222121222211212211122211212112222212111111212112122221111221111111111111111111", "positions_angstrom": [[10.257, 0.088, 9.966], [2.773, 7.508, 6.114], [5.548, 6.995, 6.918], [3.584, 1.217, 7.859], [2.627, 1.745, 10.129], [3.217, 6.475, 8.624], [10.449, 4.891, 10.567], [4.965, 3.622, 13.177], [4.654, 10.379, 9.989], [6.185, 10.232, 10.564], [8.032, 2.234, 9.73], [2.497, 7.604, 7.713], [1.68, 2.349, 11.283], [8.548, 8.969, 5.956], [0.393, 4.509, 6.692], [10.091, 9.289, 12.348], [6.854, 7.806, 7.43], [10.115, 5.268, 9.055], [3.993, 1.277, 9.417], [4.747, 7.581, 11.993], [9.142, 8.653, 8.526], [6.147, 5.694, 6.156], [2.276, 0.732, 5.726], [8.913, 0.657, 7.493], [2.566, 3.226, 12.319], [10.33, 0.14, 5.349], [0.565, 3.408, 10.698], [8.212, 4.478, 7.4], [10.244, 0.171, 11.623], [4.796, 1.503, 5.576], [6.544, 8.888, 11.396], [2.027, 4.667, 6.646], [2.973, 6.838, 10.151], [9.046, 1.214, 11.995], [5.149, 2.351, 9.808], [0.05, 9.358, 8.946], [5.412, 3.933, 9.619], [1.046, 1.087, 12.04], [6.473, 0.953, 11.6], [2.184, 7.909, 12.373], [6.69, 4.342, 6.857], [7.545, 0.778, 5.232], [4.416, 7.71, 5.962], [2.776, 3.269, 6.236], [7.77, 1.881, 11.354], [5.593, 3.934, 7.999], [2.401, 5.958, 5.678], [9.656, 5.201, 7.508], [9.346, 6.672, 6.897], [7.462, 3.282, 12.12], [8.824, 0.057, 5.961], [3.838, 4.226, 12.226], [1.653, 7.378, 10.908], [0.896, 8.333, 9.891], [1.202, 10.078, 6.054], [2.55, 5.073, 8.134], [4.798, 6.534, 8.278], [0.823, 6.043, 11.291], [4.274, 4.524, 10.662], [6.364, 1.635, 5.99], [6.748, 4.74, 10.095], [6.475, 1.238, 7.572], [7.525, 4.797, 11.496], [3.366, 1.736, 6.343], [7.773, 1.135, 8.555], [0.888, 9.844, 7.644], [3.52, 7.191, 12.956], [8.456, 7.984, 7.222], [6.737, 3.186, 5.744], [3.301, 5.596, 12.97], [7.301, 10.324, 9.42], [1.851, 8.677, 5.46], [4.085, 3.167, 19.54], [4.582, 2.163, 23.342], [7.848, 4.605, 17.769], [7.816, 3.203, 19.458], [1.025, 6.376, 19.639], [2.831, 1.015, 23.766], [6.208, 7.163, 19.931], [6.427, 4.783, 20.135], [2.829, 10.081, 22.238], [6.334, 10.079, 22.237], [0.982, 1.108, 18.63], [4.582, 3.416, 21.76], [5.327, 4.883, 15.676], [6.334, 8.706, 23.707], [9.832, 8.705, 23.718], [8.093, 8.668, 21.755], [10.19, 2.728, 16.876], [2.83, 6.267, 23.767], [6.327, 9.81, 20.046], [4.582, 0.692, 21.951], [9.829, 4.825, 22.243], [8.081, 5.944, 21.947], [6.333, 1.014, 23.765], [2.672, 4.619, 20.207], [8.132, 8.372, 19.649], [4.581, 7.414, 23.339], [6.067, 0.573, 18.456], [1.074, 8.668, 21.755], [8.084, 3.418, 21.758], [10.136, 10.015, 16.589], [7.391, 7.794, 17.635], [6.068, 2.248, 19.766], [1.081, 0.695, 21.95], [2.828, 4.827, 22.245], [4.58, 5.941, 21.952], [1.083, 3.0, 19.634], [7.697, 1.796, 17.924], [6.333, 3.456, 23.713], [4.361, 1.605, 18.012], [8.084, 0.695, 21.946], [2.835, 7.209, 19.665], [9.824, 7.413, 19.671], [1.081, 3.416, 21.763], [2.828, 8.707, 23.706], [6.332, 6.266, 23.765], [8.084, 2.162, 23.34], [6.332, 4.828, 22.242], [6.572, 4.335, 14.182], [4.583, 8.666, 21.755], [6.178, 8.42, 13.709], [4.008, 7.667, 14.458], [6.525, 5.935, 16.859], [5.819, 7.915, 15.986], [9.57, 2.301, 19.644], [10.338, 4.726, 19.997], [8.083, 7.414, 23.338], [8.959, 10.051, 19.266], [9.827, 3.454, 23.716], [9.616, 0.958, 17.907], [2.798, 0.29, 18.474], [1.078, 7.415, 23.339], [2.819, 1.895, 20.187], [9.828, 6.262, 23.767], [9.832, 10.076, 22.24], [9.832, 1.011, 23.768], [1.079, 5.942, 21.951], [4.375, 8.352, 19.726], [1.081, 6.156, 17.625], [5.166, 5.684, 18.395], [9.102, 4.142, 16.183], [2.832, 3.456, 23.718], [1.081, 2.161, 23.345], [2.462, 3.413, 18.136], [0.405, 7.857, 16.041], [5.829, 8.283, 12.362], [4.545, 9.535, 18.133], [0.062, 5.543, 15.591], [2.991, 9.825, 20.159], [1.872, 9.433, 17.214], [5.304, 8.044, 14.704], [9.362, 7.464, 13.702], [6.717, 8.699, 16.826], [5.919, 5.893, 19.522], [0.514, 6.548, 16.463], [0.675, 9.15, 16.663], [6.946, 5.698, 12.684], [2.674, 4.249, 15.953], [6.845, 10.0, 16.83], [9.079, 5.145, 11.387], [7.991, 3.189, 14.89], [7.776, 5.755, 15.309]]}, "structure_after_r2SCAN": {"cell_angstrom": [10.5, 10.5, 29.0], "elements": "O Si Si O O Si Si O O Si O O Si O O O O O Si O O O O O O O O O Si O O Si O O O Si Si O O O Si O O O Si O O Si O O Si Si Si O Si O O O O Si O O Si Si Si O Si Si O O O O Hf Hf O Hf Hf O O O Hf Hf O O O O O O O O O O Hf O O O Hf Hf Hf O O O O O O Hf O Hf O O O O O O O O O Hf Hf Hf O O O Hf O O O Hf O O Hf Hf Hf O O Hf O O Hf O O Hf O Hf O O B O O O O B Ba B B B B O Ba O O O O", "tags": "1000101111101001001100001010101011101111000010000101110001101010001001101211121122121222121222211212211122211212112222212111111212112122221111221111111111111111111", "positions_angstrom": [[10.27, 0.067, 9.982], [2.773, 7.508, 6.114], [5.548, 6.995, 6.918], [3.584, 1.217, 7.859], [2.565, 1.679, 10.107], [3.217, 6.475, 8.624], [10.425, 4.851, 10.564], [5.009, 3.62, 12.967], [4.631, 10.365, 9.987], [6.16, 10.24, 10.57], [8.051, 2.217, 9.735], [2.497, 7.604, 7.713], [1.633, 2.305, 11.267], [8.548, 8.969, 5.956], [0.393, 4.509, 6.692], [10.092, 9.218, 12.363], [6.854, 7.806, 7.43], [10.115, 5.268, 9.055], [3.958, 1.26, 9.426], [4.713, 7.559, 11.971], [9.142, 8.653, 8.526], [6.147, 5.694, 6.156], [2.276, 0.732, 5.726], [8.913, 0.657, 7.493], [2.545, 3.189, 12.257], [10.33, 0.14, 5.349], [0.5, 3.344, 10.678], [8.212, 4.478, 7.4], [10.233, 0.107, 11.646], [4.796, 1.503, 5.576], [6.504, 8.921, 11.452], [2.027, 4.667, 6.646], [2.96, 6.862, 10.135], [8.994, 1.101, 12.005], [5.105, 2.342, 9.805], [0.05, 9.358, 8.946], [5.37, 3.923, 9.618], [1.009, 1.059, 12.059], [6.437, 0.98, 11.58], [2.14, 7.902, 12.323], [6.69, 4.342, 6.857], [7.545, 0.778, 5.232], [4.416, 7.71, 5.962], [2.776, 3.269, 6.236], [7.772, 1.86, 11.363], [5.593, 3.934, 7.999], [2.401, 5.958, 5.678], [9.656, 5.201, 7.508], [9.346, 6.672, 6.897], [7.546, 3.252, 12.155], [8.824, 0.057, 5.961], [3.792, 4.207, 12.138], [1.607, 7.339, 10.883], [0.85, 8.279, 9.855], [1.202, 10.078, 6.054], [2.55, 5.073, 8.134], [4.798, 6.534, 8.278], [0.86, 5.961, 11.248], [4.162, 4.528, 10.552], [6.364, 1.635, 5.99], [6.688, 4.692, 10.175], [6.475, 1.238, 7.572], [7.523, 4.77, 11.548], [3.366, 1.736, 6.343], [7.773, 1.135, 8.555], [0.888, 9.844, 7.644], [3.45, 7.151, 12.891], [8.456, 7.984, 7.222], [6.737, 3.186, 5.744], [3.26, 5.562, 12.892], [7.28, 10.324, 9.422], [1.851, 8.677, 5.46], [3.682, 2.936, 19.684], [4.113, 1.922, 23.433], [7.505, 4.476, 17.88], [7.392, 2.992, 19.563], [0.57, 6.21, 19.826], [2.362, 0.774, 23.857], [5.675, 6.864, 19.837], [5.835, 4.502, 20.192], [2.359, 9.839, 22.33], [5.865, 9.838, 22.328], [0.51, 0.862, 18.786], [4.112, 3.175, 21.851], [5.118, 4.797, 15.616], [5.864, 8.465, 23.798], [9.362, 8.464, 23.809], [7.623, 8.427, 21.846], [9.79, 2.641, 17.203], [2.36, 6.026, 23.858], [5.865, 9.525, 20.148], [4.112, 0.45, 22.042], [9.36, 4.584, 22.334], [7.612, 5.703, 22.038], [5.863, 0.773, 23.856], [2.209, 4.396, 20.292], [7.644, 8.142, 19.746], [4.112, 7.172, 23.43], [5.673, 0.375, 18.587], [0.604, 8.426, 21.846], [7.614, 3.177, 21.849], [9.741, 9.91, 16.601], [7.049, 7.642, 17.709], [5.696, 1.96, 19.952], [0.611, 0.454, 22.041], [2.359, 4.586, 22.336], [4.111, 5.7, 22.043], [0.627, 2.792, 19.702], [7.258, 1.654, 18.014], [5.864, 3.214, 23.804], [3.996, 1.444, 18.155], [7.614, 0.453, 22.038], [2.424, 6.973, 19.698], [9.361, 7.23, 19.834], [0.611, 3.175, 21.854], [2.358, 8.466, 23.798], [5.862, 6.025, 23.857], [7.614, 1.92, 23.432], [5.862, 4.587, 22.333], [6.456, 4.294, 14.209], [4.113, 8.425, 21.846], [6.049, 8.415, 13.747], [3.862, 7.633, 14.402], [6.239, 5.782, 16.943], [5.581, 7.798, 15.986], [9.104, 2.047, 19.807], [9.882, 4.522, 20.074], [7.614, 7.172, 23.429], [8.421, 9.823, 19.276], [9.358, 3.212, 23.808], [9.166, 0.769, 18.024], [2.378, 0.169, 18.576], [0.609, 7.174, 23.43], [2.374, 1.679, 20.286], [9.359, 6.021, 23.858], [9.362, 9.834, 22.332], [9.362, 0.769, 23.859], [0.61, 5.701, 22.042], [3.912, 8.187, 19.805], [0.618, 6.076, 17.792], [4.712, 5.296, 18.307], [8.846, 4.052, 16.339], [2.362, 3.215, 23.809], [0.611, 1.92, 23.436], [2.061, 3.15, 18.23], [0.044, 7.753, 16.146], [5.757, 8.289, 12.381], [4.129, 9.375, 18.218], [-0.206, 5.434, 15.697], [2.515, 9.616, 20.229], [1.499, 9.358, 17.242], [5.141, 7.987, 14.703], [8.969, 7.727, 13.947], [6.406, 8.56, 16.895], [5.371, 5.581, 19.492], [0.14, 6.448, 16.586], [0.3, 9.067, 16.726], [6.978, 5.681, 12.748], [2.527, 4.498, 16.377], [6.489, 9.863, 16.924], [9.056, 5.136, 11.349], [7.796, 3.107, 14.993], [7.549, 5.685, 15.441]]}, "run_times": ["melt and quench of 2 cells with the learned potential PET-MAD, 64 runs (163 atoms): 2,264 to 5,945 s each on 4 vCPUs (AMD EPYC, Intel Xeon).", "r²SCAN relaxation, 128 runs (163 atoms): 100 to 1,123 s each on 16 vCPUs (AMD EPYC, Intel Xeon).", "HSE06 single point, 4 runs (163 atoms): 363 to 443 s each on 16 vCPUs (AMD EPYC)."]}